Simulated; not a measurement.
{"series": "Core levels after adsorption of the hydrides of Si, P, S and Cl on amorphous HfO₂ with 6.7 F per nm²", "what_changes": "the element", "about": "These values are gathered from the members' own records, and the series may have further members that aren't given here. A pair of members is compared in the methods that have both. The methods disagree on it if two put it in opposite orders, each by more than any stated margin, and it's otherwise too close to tell if one is within that margin. Signs are counted likewise. A percentage is null where the mean size is within the margin. Agreement between methods doesn't show that they're right.", "quantities": [{"quantity": "shift of the named atom's line from the free molecule's, in eV", "methods_and_checks": ["Plane-wave PAW DFT in VASP 6.6.1, as the difference of total energies with and without a core hole, corrected on a surface for the hole's periodic images. Each functional takes the same structure, which r²SCAN+rVV10 in our DFT code relaxed, mostly from a learned potential's proposal. Each element's binding energies are tied to one measured line, so the functionals' agreement on their size shows little, and it's their changes between members that test them. The runs have a frozen core, and on our test molecules r²SCAN's 2p shifts of Al, Si, P and S were on average 6 to 7% larger than all-electron PySCF's, by up to 0.6 eV, and some metals' were off by as large a share or more. A small shift whose initial- and final-state parts nearly cancel can be off by a larger one. A member with unlike atoms of an element gives the sort that its note names. Unless the quantity names an element, that atom can be of another element from one member to the next, as the one that binds comes first. Outside metals each face has its own zero, its vacuum level, so a change of binding energy between faces includes that of their potentials, and spectra wouldn't show it as it stands. Members can differ in their site and coverage, and their own records have the known errors."], "members": [{"member": "PH3", "note": "2p3/2 of P in PH3, bonded to 3 H, and to Hf of the surface; counted from free PH3's P bonded to 3 H; its sort is unchecked against measurements", "r²SCAN": 0.24, "HSE06": 0.3, "PBEsol": 0.16}, {"member": "H2S", "note": "2p3/2 of S in H2S, bonded to 2 H, and to Hf of the surface; counted from free H2S's S bonded to 2 H; its sort is unchecked against measurements", "r²SCAN": 0.24, "HSE06": 0.29, "PBEsol": 0.16}, {"member": "HCl", "note": "2p3/2 of Cl in HCl, bonded to H, and to Hf of the surface; counted from free HCl's Cl bonded to H; its own record has a doubt; its sort is unchecked against measurements", "r²SCAN": -0.43, "HSE06": -0.38, "PBEsol": -0.53}], "agreement": {"margin": 0.1, "all methods": {"on_each_member's_sign": {"agree": 3, "disagree": 0}, "on_each_pair's_order": {"agree": 2, "disagree": 0, "too_close_to_tell": 1}}, "HSE06 against r²SCAN": {"on_each_member's_sign": {"agree": 3, "disagree": 0}, "on_each_pair's_order": {"agree": 2, "disagree": 0, "too_close_to_tell": 1}, "mean_difference": 0.0533, "mean_absolute_difference_as_percent_of_the_mean_size": 17.6, "mean_absolute_difference_in_changes_between_members_as_percent_of_their_mean_size": 1.5}, "PBEsol against r²SCAN": {"on_each_member's_sign": {"agree": 3, "disagree": 0}, "on_each_pair's_order": {"agree": 2, "disagree": 0, "too_close_to_tell": 1}, "mean_difference": -0.0867, "mean_absolute_difference_as_percent_of_the_mean_size": 28.6, "mean_absolute_difference_in_changes_between_members_as_percent_of_their_mean_size": 3.0}}}, {"quantity": "shift from the substrate's own line, of a surface atom that the species has changed, in eV", "methods_and_checks": ["Plane-wave PAW DFT in VASP 6.6.1, as the difference of total energies with and without a core hole, corrected on a surface for the hole's periodic images. Each functional takes the same structure, which r²SCAN+rVV10 in our DFT code relaxed, mostly from a learned potential's proposal. Each element's binding energies are tied to one measured line, so the functionals' agreement on their size shows little, and it's their changes between members that test them. The runs have a frozen core, and on our test molecules r²SCAN's 2p shifts of Al, Si, P and S were on average 6 to 7% larger than all-electron PySCF's, by up to 0.6 eV, and some metals' were off by as large a share or more. A small shift whose initial- and final-state parts nearly cancel can be off by a larger one. A member with unlike atoms of an element gives the sort that its note names. Unless the quantity names an element, that atom can be of another element from one member to the next, as the one that binds comes first. Outside metals each face has its own zero, its vacuum level, so a change of binding energy between faces includes that of their potentials, and spectra wouldn't show it as it stands. Members can differ in their site and coverage, and their own records have the known errors."], "members": [{"member": "PH3", "note": "4f7/2 of surface Hf bonded to 3 O and 3 F, and to P of the species; its sort is unchecked against measurements", "r²SCAN": 0.59, "HSE06": 0.61, "PBEsol": 0.56}, {"member": "H2S", "note": "4f7/2 of surface Hf bonded to 3 O and 3 F, and to S of the species; its sort is unchecked against measurements", "r²SCAN": 0.68, "HSE06": 0.71, "PBEsol": 0.64}, {"member": "HCl", "note": "4f7/2 of surface Hf bonded to 3 O and 4 F, and to Cl of the species; its own record has a doubt; its sort is unchecked against measurements", "r²SCAN": 0.93, "HSE06": 0.97, "PBEsol": 0.87}], "agreement": {"margin": 0.1, "all methods": {"on_each_member's_sign": {"agree": 3, "disagree": 0}, "on_each_pair's_order": {"agree": 2, "disagree": 0, "too_close_to_tell": 1}}, "HSE06 against r²SCAN": {"on_each_member's_sign": {"agree": 3, "disagree": 0}, "on_each_pair's_order": {"agree": 2, "disagree": 0, "too_close_to_tell": 1}, "mean_difference": 0.03, "mean_absolute_difference_as_percent_of_the_mean_size": 4.1, "mean_absolute_difference_in_changes_between_members_as_percent_of_their_mean_size": 5.9}, "PBEsol against r²SCAN": {"on_each_member's_sign": {"agree": 3, "disagree": 0}, "on_each_pair's_order": {"agree": 2, "disagree": 0, "too_close_to_tell": 1}, "mean_difference": -0.0433, "mean_absolute_difference_as_percent_of_the_mean_size": 5.9, "mean_absolute_difference_in_changes_between_members_as_percent_of_their_mean_size": 8.8}}}]}